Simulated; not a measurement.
{"formula": "In2AsSe", "space_group": "P4/mmm", "property": "plasma frequency and Fermi velocity", "method": {"name": "r²SCAN", "program": "The DFT code and BoltzTraP2 26.3.1", "known_error": "In our tests on 28 metals, its plasma frequencies missed the measured ones by 13% in the median and were mostly too high, most of all in the magnets Fe and FeSn, at 1.7 and 2.6 times the measured."}, "notes": ["BoltzTraP2 interpolated the bands from 205 irreducible k-points. The sums over the Fermi surface are at 300 K, without spin–orbit coupling. The plasma frequency is Drude's, unscreened. All electrons are taken to have one mean free path λ, which isn't calculated. Correlations that make electrons heavier are left out."], "structure": {"cell": {"a": 4.076, "c": 5.715}, "sites": [["In", "1a", 0, 0, 0], ["In", "1d", 0.5, 0.5, 0.5], ["As", "1b", 0, 0, 0.5], ["Se", "1c", 0.5, 0.5, 0]], "relaxed_in": "r²SCAN", "starting_structure": "a calculated one from the Alexandria database"}, "values": {"plasma_frequency_eV": 6.02, "rms_fermi_velocity_1e5_m_per_s": 12.4, "resistivity_times_mean_free_path_1e-16_ohm_m2": 16.9, "lowest_plasma_frequency_eV": 5.96, "highest_plasma_frequency_eV": 6.13, "resistivity_times_mean_free_path_along_best_axis_1e-16_ohm_m2": 16.5, "resistivity_times_mean_free_path_along_worst_axis_1e-16_ohm_m2": 17.2}, "ground_state": {"method": "r²SCAN", "program": "dft", "energy_above_hull_meV_per_atom": 122, "magnetic_order": "none"}, "notes_on_the_results": {"notes": ["The plasma frequency is 5.96 eV in the ab plane and 6.13 along c, with a root mean square of 6.02. On their own k-mesh, these sums have 0.21 states per eV and atom at the Fermi level.", "The resistivity times λ is 17.2 × 10⁻¹⁶ Ω m² in the ab plane and 16.5 along c, with a harmonic mean of 16.9."]}, "run_times": {"this_property": ["r²SCAN single point with band energies, 3 runs (4 atoms, 490 k-points): from 12 s (bands at 90 k-points) to 15 s (bands at 320 k-points) on 4 vCPUs (AMD EPYC), summing to 41 s.", "BoltzTraP2, band interpolation and Boltzmann transport, 2 runs (4 atoms, 3 bands): 9 s (90 irreducible k-points) and 9 s (205 irreducible k-points) on 4 vCPUs (AMD EPYC).", "Together these used 3.9 vCPU-minutes."]}}